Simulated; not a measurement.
{"material": "amorphous SiO₂/largely crystalline HfO₂ with an oxide layer of 50% P and 50% W", "family": "dipole layers between amorphous silica and largely crystalline hafnia", "design": {"dopant": "W", "codopant": "P", "share": 50}, "added_cations_1e14_per_cm2": {"P": 3.63, "W": 3.63}, "method": "Learned potentials made this structure. NEP89 quenched the two films, and PET-MAD relaxed them, and then, with every mass set to 25 u, melted the middle of the stack at 5000 K, held it at 3200 K for 4.5 ps, cooled it to 1400 K in 9 ps and then to 100 K, and relaxed it. r²SCAN at 500 eV (PAW, Γ point, dipole correction) then relaxed it for up to 12 steps, towards 0.12 eV/Å. Atoms tagged 0 stayed where the potentials put them, and those tagged 2 moved as one body. The undoped stacks' and crystalline oxides' values were calculated beforehand in the DFT code, with the same PAW files. A threshold shift is the vacuum step of a blank, which is the same stack with a layer of HfO₂, less this stack's. In trials with P alone, no chain of bonds joined the silica to the hafnia in 3 of 16 cells. The shift of such a cell is that of two separate faces with the oxide between them, and not of a bonded gate stack.", "check_against_measurements": "This method missed its check: for six elements, differences between mean shifts were 0.32 V off, where 0.25 was allowed and predicting no change gives 0.44. That supports a large change's direction, and not its size. The other quantities are unchecked. No measured shift was compared for P. No measured shift was compared for W.", "limits": "There is no silicon channel, gate metal or fixed charge, and the layer was put at the interface by hand. The potentials have no explicit long-range electrostatics. PET-MAD's energies favour large dipoles more than r²SCAN's do, so it probably exaggerates differences between layers. The slab's free faces can set its gap. The melt's height is fixed by an assumed volume for each oxide, which the added thickness mostly repeats.", "note": "This is one small glass. Its step scatters from glass to glass by 0.6 to 1.2 V, depending on the layer, so only the mean of many is a prediction. A state's shares are as the DFT code divides it among the atoms, and another division would give other shares.", "zero_of_the_shifts": "The blank only adds HfO₂ to HfO₂, which should shift nothing, yet its vacuum step lies 0.26 ± 0.05 V from that of the stack with no layer, for an unknown cause. So the zero of these shifts is unsure by about that much, and those from the blank were mostly more negative than the measured ones.", "threshold_shift_of_all_cells_V": {"mean": -0.335, "standard_error": 0.097, "cells": 124, "mean_from_the_stack_with_no_layer": -0.058}, "r2SCAN": {"vacuum_step_hafnia_less_silica_eV": 0.576, "slab_gap_eV": 2.197, "highest_filled_state_shares": {"Si": 0.0, "O": 0.94, "Hf": 0.06, "P": 0.0, "W": 0.0}, "lowest_empty_state_shares": {"Si": 0.01, "O": 0.38, "Hf": 0.02, "P": 0.01, "W": 0.58}, "threshold_shift_V": -1.972, "largest_force_left_eV_per_angstrom": 0.078, "dopants": {"P": {"effective_coordination_number": 3.9, "oxygen_bond_angstrom": 1.531, "share_of_its_oxygens_on_Si": 0.31, "share_of_its_oxygens_on_Hf": 0.56}, "W": {"effective_coordination_number": 4.98, "oxygen_bond_angstrom": 1.866, "share_of_its_oxygens_on_Si": 0.05, "share_of_its_oxygens_on_Hf": 0.76}}, "Si_O_Si_bridges": 44, "oxygens_on_one_Si": 8, "O_O_bonds": 0}, "structure_from_the_learned_potentials": {"cell_angstrom": [10.5, 10.5, 30.0], "elements": "Si O O Si O O O O O O O O O O Si O O O O Si O Si O Si O O O Si O O Si O Si Si O O O O O Si O O Si Si Si Si Si O O O O O O Si Si O O O Si Si Si Si O O O O O O Si Si O O O O Hf O O Hf Hf O O Hf O O O O O Hf Hf O O Hf Hf O O Hf O O O O O Hf O O O Hf Hf Hf O O Hf O O O Hf O O O O O O O O Hf O Hf Hf Hf Hf O O O O O O O O Hf Hf Hf Hf O O O O O O P O W O O O O O P W O O P O W O O O O O O O W O O O P", "tags": "100111110011010010000000101011011001100100010100000110010011110011111001221221222221111112221121211121212221121212221122112211212111221212221111111111111111111111111111111111", "positions_angstrom": [[5.484, 5.179, 9.694], [6.033, 1.217, 6.087], [3.886, 8.082, 8.402], [3.305, 3.333, 10.648], [1.431, 0.889, 12.849], [8.512, 4.017, 12.067], [0.002, 0.082, 9.427], [7.006, 4.858, 10.14], [4.447, 2.524, 7.813], [1.002, 2.716, 5.05], [3.285, 2.398, 11.957], [7.291, 2.155, 10.725], [8.086, 0.843, 7.772], [1.452, 8.224, 9.545], [3.244, 1.565, 8.343], [6.092, 9.52, 7.619], [0.37, 5.152, 9.334], [9.304, 9.105, 7.821], [6.905, 5.936, 5.815], [1.547, 9.244, 5.654], [5.449, 5.414, 8.066], [9.769, 4.477, 8.282], [0.288, 3.91, 7.182], [2.596, 6.413, 5.776], [6.673, 0.011, 12.163], [10.462, 9.365, 5.374], [8.048, 10.157, 10.032], [6.982, 0.121, 6.789], [2.838, 7.407, 12.266], [4.736, 3.815, 10.17], [2.14, 1.703, 5.664], [10.047, 2.813, 13.959], [4.368, 6.938, 12.084], [4.805, 9.402, 8.59], [7.857, 9.764, 5.72], [9.007, 3.487, 9.316], [2.318, 0.003, 10.631], [8.753, 5.523, 7.592], [1.642, 5.239, 5.178], [2.796, 0.824, 11.98], [5.622, 3.816, 5.914], [9.032, 7.354, 5.758], [8.516, 5.862, 6.028], [7.801, 0.701, 11.247], [4.952, 2.414, 6.262], [10.467, 0.199, 12.722], [9.152, 8.893, 6.186], [4.192, 6.049, 5.757], [2.104, 0.169, 5.112], [2.278, 7.878, 5.072], [9.487, 4.816, 5.167], [2.623, 2.338, 9.596], [3.199, 10.067, 17.726], [5.515, 5.344, 6.43], [2.284, 7.912, 8.154], [5.194, 9.612, 10.151], [2.138, 6.531, 7.332], [2.01, 1.713, 7.301], [9.012, 10.371, 8.758], [1.004, 9.607, 10.294], [9.883, 4.07, 12.936], [7.953, 3.629, 10.578], [3.814, 0.082, 8.18], [1.738, 9.137, 7.257], [0.434, 3.852, 11.612], [9.249, 0.944, 11.95], [4.833, 6.358, 10.603], [4.081, 10.492, 12.472], [5.321, 9.692, 11.777], [0.465, 4.179, 5.592], [3.65, 2.209, 5.315], [4.641, 5.795, 13.254], [7.362, 10.129, 24.884], [2.114, 3.118, 24.901], [7.673, 8.584, 20.822], [2.114, 10.122, 24.889], [4.557, 6.615, 24.95], [4.642, 9.864, 19.032], [5.986, 3.118, 23.41], [9.801, 3.122, 24.947], [7.361, 3.125, 24.877], [0.741, 10.123, 23.417], [9.803, 6.625, 24.941], [3.754, 7.874, 19.223], [9.093, 8.588, 19.287], [8.957, 10.197, 21.099], [6.195, 10.189, 17.902], [5.159, 3.135, 19.538], [7.938, 4.729, 20.756], [2.113, 6.625, 24.9], [4.557, 3.113, 24.945], [0.743, 3.124, 23.426], [2.206, 4.749, 20.892], [4.142, 1.377, 19.405], [10.126, 4.873, 23.132], [7.575, 0.906, 17.377], [2.15, 8.37, 22.938], [0.997, 8.406, 19.378], [6.317, 3.108, 21.252], [8.914, 1.864, 15.987], [7.398, 8.372, 22.932], [10.078, 6.698, 19.396], [10.124, 8.374, 23.126], [8.677, 6.716, 20.974], [2.153, 4.875, 22.944], [8.656, 8.373, 24.514], [3.406, 1.365, 24.523], [2.037, 1.096, 17.474], [3.634, 6.469, 21.174], [7.4, 4.88, 22.928], [7.814, 1.439, 20.754], [4.556, 10.115, 24.948], [6.205, 1.842, 16.015], [9.803, 10.123, 24.94], [8.653, 1.373, 24.512], [7.396, 1.374, 22.926], [3.47, 9.969, 20.865], [3.637, 3.252, 20.982], [10.125, 1.376, 23.128], [4.87, 1.366, 23.126], [6.332, 10.15, 21.118], [1.29, 1.108, 19.423], [4.875, 4.869, 23.135], [3.405, 8.365, 24.523], [8.878, 3.038, 21.086], [1.093, 6.985, 13.317], [8.653, 4.873, 24.515], [2.357, 8.288, 20.826], [5.987, 10.119, 23.415], [0.969, 6.506, 21.2], [8.975, 0.786, 18.967], [8.109, 7.25, 15.171], [2.15, 1.378, 22.938], [4.873, 8.367, 23.132], [1.158, 3.133, 21.32], [7.363, 6.624, 24.894], [9.089, 5.026, 19.188], [0.744, 6.624, 23.423], [5.992, 6.619, 23.42], [3.408, 4.866, 24.528], [2.604, 1.433, 20.89], [6.126, 6.826, 21.385], [0.395, 10.228, 17.738], [6.124, 5.126, 19.521], [4.714, 3.728, 15.11], [8.521, 9.66, 16.464], [4.938, 6.609, 15.871], [4.91, 2.594, 16.251], [0.932, 1.711, 15.771], [9.334, 8.153, 15.927], [2.381, 6.13, 14.508], [6.869, 2.085, 18.993], [9.911, 7.14, 17.283], [2.448, 4.755, 10.674], [1.392, 5.399, 18.84], [10.09, 1.698, 15.09], [10.408, 10.071, 19.51], [5.367, 8.194, 12.358], [5.04, 3.44, 17.505], [0.926, 5.057, 10.757], [9.947, 0.332, 14.273], [4.022, 5.484, 15.014], [0.291, 9.328, 11.81], [0.184, 8.228, 14.59], [3.702, 4.97, 19.08], [0.953, 10.013, 21.241], [3.649, 1.766, 16.212], [10.306, 5.424, 13.643], [6.156, 8.003, 19.325], [5.06, 6.631, 19.914], [2.846, 5.121, 16.669], [0.6, 6.364, 11.39], [2.23, 3.174, 18.141], [2.512, 4.656, 18.057]]}, "structure_after_r2SCAN": {"cell_angstrom": [10.5, 10.5, 30.0], "elements": "Si O O Si O O O O O O O O O O Si O O O O Si O Si O Si O O O Si O O Si O Si Si O O O O O Si O O Si Si Si Si Si O O O O O O Si Si O O O Si Si Si Si O O O O O O Si Si O O O O Hf O O Hf Hf O O Hf O O O O O Hf Hf O O Hf Hf O O Hf O O O O O Hf O O O Hf Hf Hf O O Hf O O O Hf O O O O O O O O Hf O Hf Hf Hf Hf O O O O O O O O Hf Hf Hf Hf O O O O O O P O W O O O O O P W O O P O W O O O O O O O W O O O P", "tags": "100111110011010010000000101011011001100100010100000110010011110011111001221221222221111112221121211121212221121212221122112211212111221212221111111111111111111111111111111111", "positions_angstrom": [[5.512, 5.168, 9.692], [6.033, 1.217, 6.087], [3.886, 8.082, 8.402], [3.323, 3.329, 10.644], [1.429, 0.865, 12.784], [8.56, 4.003, 12.04], [0.028, 0.116, 9.363], [7.034, 4.841, 10.117], [4.447, 2.524, 7.813], [1.002, 2.716, 5.05], [3.309, 2.372, 11.933], [7.284, 2.148, 10.697], [8.086, 0.843, 7.772], [1.437, 8.222, 9.522], [3.244, 1.565, 8.343], [6.092, 9.52, 7.619], [0.38, 5.142, 9.317], [9.304, 9.105, 7.821], [6.905, 5.936, 5.815], [1.547, 9.244, 5.654], [5.449, 5.414, 8.066], [9.769, 4.477, 8.282], [0.288, 3.91, 7.182], [2.596, 6.413, 5.776], [6.685, 0.001, 12.145], [10.462, 9.365, 5.374], [8.064, 10.15, 10.017], [6.982, 0.121, 6.789], [2.897, 7.361, 12.194], [4.755, 3.811, 10.17], [2.14, 1.703, 5.664], [10.056, 2.714, 13.894], [4.429, 6.9, 12.068], [4.805, 9.402, 8.59], [7.857, 9.764, 5.72], [9.016, 3.466, 9.294], [2.338, -0.0, 10.58], [8.753, 5.523, 7.592], [1.642, 5.239, 5.178], [2.809, 0.801, 11.95], [5.622, 3.816, 5.914], [9.032, 7.354, 5.758], [8.516, 5.862, 6.028], [7.802, 0.7, 11.228], [4.952, 2.414, 6.262], [10.464, 0.18, 12.641], [9.152, 8.893, 6.186], [4.192, 6.049, 5.757], [2.104, 0.169, 5.112], [2.278, 7.878, 5.072], [9.487, 4.816, 5.167], [2.628, 2.355, 9.58], [3.165, 9.662, 17.326], [5.515, 5.344, 6.43], [2.284, 7.912, 8.154], [5.212, 9.606, 10.142], [2.138, 6.531, 7.332], [2.01, 1.713, 7.301], [9.025, 10.38, 8.751], [1.009, 9.624, 10.243], [9.937, 3.993, 12.91], [7.972, 3.611, 10.571], [3.814, 0.082, 8.18], [1.738, 9.137, 7.257], [0.461, 3.795, 11.55], [9.264, 0.969, 11.881], [4.886, 6.37, 10.565], [4.08, 10.456, 12.443], [5.338, 9.667, 11.775], [0.465, 4.179, 5.592], [3.65, 2.209, 5.315], [4.73, 5.709, 13.167], [7.528, 9.811, 24.621], [2.28, 2.8, 24.638], [7.785, 8.259, 20.566], [2.28, 9.804, 24.626], [4.723, 6.297, 24.687], [4.61, 9.498, 18.614], [6.152, 2.8, 23.147], [9.967, 2.804, 24.684], [7.527, 2.807, 24.614], [0.907, 9.805, 23.154], [9.969, 6.307, 24.678], [3.789, 7.501, 18.924], [9.127, 8.262, 18.993], [9.136, 9.89, 20.82], [6.142, 9.869, 17.487], [5.189, 2.787, 19.274], [7.984, 4.438, 20.478], [2.28, 6.307, 24.637], [4.723, 2.795, 24.682], [0.909, 2.806, 23.163], [2.306, 4.409, 20.65], [4.03, 1.058, 18.938], [10.292, 4.555, 22.869], [7.558, 0.606, 17.125], [2.316, 8.052, 22.675], [1.042, 8.126, 19.13], [6.4, 2.817, 20.964], [8.94, 1.748, 15.919], [7.564, 8.054, 22.67], [10.13, 6.375, 19.12], [10.291, 8.056, 22.863], [8.845, 6.406, 20.74], [2.319, 4.557, 22.682], [8.822, 8.055, 24.252], [3.572, 1.047, 24.26], [2.13, 0.799, 17.247], [3.8, 6.167, 20.944], [7.566, 4.562, 22.666], [7.906, 1.116, 20.497], [4.723, 9.797, 24.685], [6.241, 1.591, 15.695], [9.969, 9.805, 24.678], [8.819, 1.055, 24.249], [7.563, 1.056, 22.663], [3.614, 9.64, 20.512], [3.722, 2.855, 20.722], [10.291, 1.058, 22.865], [5.036, 1.048, 22.863], [6.528, 9.862, 20.919], [1.281, 0.804, 19.16], [5.041, 4.551, 22.872], [3.572, 8.047, 24.26], [8.946, 2.758, 20.745], [1.203, 6.886, 13.306], [8.819, 4.555, 24.252], [2.446, 7.974, 20.563], [6.153, 9.801, 23.152], [1.139, 6.194, 20.928], [8.955, 0.419, 18.69], [8.19, 7.019, 14.876], [2.316, 1.06, 22.675], [5.04, 8.049, 22.869], [1.252, 2.818, 21.044], [7.529, 6.306, 24.631], [9.06, 4.772, 18.854], [0.91, 6.306, 23.16], [6.158, 6.301, 23.157], [3.575, 4.548, 24.265], [2.649, 1.063, 20.605], [6.313, 6.447, 21.093], [0.407, 9.947, 17.449], [6.134, 4.801, 19.206], [4.75, 3.504, 14.846], [8.511, 9.424, 16.212], [5.1, 6.292, 15.868], [4.954, 2.341, 15.969], [0.965, 1.568, 15.636], [9.359, 7.929, 15.717], [2.545, 6.133, 14.48], [6.833, 1.677, 18.756], [9.969, 6.866, 17.01], [2.464, 4.747, 10.652], [1.406, 5.125, 18.544], [10.104, 1.586, 15.016], [10.471, 9.754, 19.231], [5.411, 8.172, 12.349], [5.086, 3.156, 17.242], [0.94, 5.031, 10.741], [9.929, 0.239, 14.175], [4.121, 5.293, 14.929], [0.264, 9.34, 11.709], [0.239, 8.168, 14.443], [3.696, 4.616, 18.86], [1.131, 9.734, 20.979], [3.694, 1.506, 15.928], [10.459, 5.302, 13.631], [6.192, 7.754, 19.111], [5.15, 6.323, 19.663], [2.91, 4.778, 16.439], [0.616, 6.334, 11.376], [2.2, 2.874, 17.892], [2.52, 4.339, 17.828]]}, "run_times": ["melt and quench of 2 cells with the learned potential PET-MAD, 64 runs (174 atoms): 2,220 to 6,675 s each on 4 vCPUs (AMD EPYC, Intel Xeon).", "r²SCAN relaxation, 128 runs (174 atoms): 137 to 687 s each on 16 vCPUs (AMD EPYC, Intel Xeon).", "HSE06 single point, 4 runs (174 atoms): 412 to 804 s each on 16 vCPUs (AMD EPYC, Intel Xeon)."]}